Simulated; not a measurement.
{"material": "amorphous Ga₀.₆Mg₀.₄O₁.₁₁N₀.₁₂ on GaN", "family": "amorphous insulators on GaN and silicon carbide", "design": {"channel": "GaN", "host": "Ga", "guest": "Mg", "share": 0.4, "nitrogen": 0.1}, "what": "one periodic stack of amorphous Ga₀.₆Mg₀.₄O₁.₁₁N₀.₁₂ and GaN(0001), with two interfaces", "formula": "Ga156Mg24H18N128O75", "method": "Quenched from the melt with the learned potential PET-MAD, and partly relaxed in r²SCAN with the channel's inner planes held. The barriers use this stack's line-up, HSE06 edges for the channel, and dielectric-dependent PBE0 edges for the vibrating glass. The channel is two mirrored halves, whose backs are capped with hydrogen and face each other across a gap.", "check_against_measurements": {"summary": "Barriers for holes were compared with 18 photoemission values from three groups, mostly of simple oxides on GaN. A change of insulator within one group's values was 0.63 eV off, against 1.03 eV for predicting no change, but among the metal oxides alone it was hardly better than predicting no change. Barriers for electrons failed the same check (1.6 eV off, no better than no change), and oxynitrides, the interface's own dipole and the other properties are unchecked.", "properties": {"barrier for holes": {"bar": "missed, with an error in a change of 0.63 eV, where 0.5 was allowed and predicting no change gives 1.03", "least_change_taken_as_resolved": "0.65 eV"}}, "failed": {"barrier for electrons": "an error in a change of 1.63 eV, against a bar of 0.50 and 1.60 for predicting no change"}}, "known_limit": "Against 12 measured cases on GaN and SiC, ten of this method's conduction edges were within about 0.8 eV, as often high as low. MgO's was about 3 eV too low, and that of an oxide of Al and Ti 1.5 eV too high. So a change in the barrier for electrons between insulators was no better than predicting none.", "caveats": ["By our own rule, a cell is partly crystallised if its cations' strongest Bragg peak is over half a perfect crystal's. Glassy ones have 0.15 to 0.4 of it, and some lie between.", "The hybrid's gaps of these glasses can miss those of real films by about 2 eV either way. Silica's is 9.9 eV against a measured 8.9 (Afanas'ev and Stesmans, 2000), and MgO's barriers on GaN are 2.3 eV for holes and 0.1 for electrons, against a measured 1.2 and 2.8 (Supardan and colleagues, 2019)."], "against_photoemission": "This very pair wasn't compared. In the check's Ga₂O₃ on GaN, the insulator's conduction edge over the channel's valence edge is 0.38 eV below one group's measured value, and the barrier for holes is within 0.1 eV of one group's measured value. Nitrogen moves the valence edge, and this design may miss by another amount.", "quench_ps": 13.8, "partly_crystallised": false, "strongest_bragg_peak_of_the_cations": 0.324, "barriers_ev": {"electrons": 0.619, "holes": 0.697}, "r2scan_gap_at_one_k_point_ev": 1.82, "largest_force_left_ev_angstrom": 0.047, "structure_from_learned_potential": {"lattice_angstrom": [[9.567, 5.524, 0.0], [-9.567, 5.524, 0.0], [0.0, 0.0, 46.634]], "sites_fractional": [["Ga", 0.0019, 0.4992, 0.603], ["Ga", 0.165, 0.8342, 0.6024], ["Ga", 0.0028, 0.0011, 0.6012], ["Ga", 0.1673, 0.335, 0.6002], ["Ga", 0.3379, 0.6699, 0.6017], ["Ga", 0.3345, 0.1715, 0.6002], ["Ga", 0.5005, 0.5007, 0.6022], ["Ga", 0.672, 0.8357, 0.6004], ["Ga", 0.5047, 0.0026, 0.6033], ["Ga", 0.6669, 0.3353, 0.6023], ["Ga", 0.8367, 0.6642, 0.6034], ["Ga", 0.8359, 0.1672, 0.5995], ["N", 0.1679, 0.6686, 0.589], ["N", 0.3351, 0.0013, 0.5891], ["N", 0.1678, 0.1679, 0.5871], ["N", 0.3357, 0.5021, 0.5876], ["N", 0.5042, 0.8374, 0.5881], ["N", 0.5021, 0.3358, 0.5879], ["N", 0.6694, 0.6659, 0.5884], ["N", 0.8373, 0.0014, 0.5869], ["N", 0.6676, 0.1687, 0.5881], ["N", 0.8356, 0.4985, 0.5884], ["N", 0.9998, 0.8325, 0.5884], ["N", 0.0013, 0.3353, 0.5873], ["Ga", 0.1666, 0.6667, 0.5466], ["Ga", 0.3337, 0.9997, 0.5465], ["Ga", 0.1666, 0.1667, 0.5455], ["Ga", 0.3341, 0.5005, 0.5459], ["Ga", 0.5005, 0.8342, 0.5462], ["Ga", 0.5008, 0.3341, 0.5459], ["Ga", 0.6673, 0.6662, 0.5464], ["Ga", 0.834, 0.0001, 0.5454], ["Ga", 0.6662, 0.1669, 0.5462], ["Ga", 0.8338, 0.4999, 0.5465], ["Ga", 0.9997, 0.8327, 0.5463], ["Ga", 0.0002, 0.3342, 0.5457], ["N", 0.0, 0.5, 0.5322], ["N", 0.1667, 0.8333, 0.5322], ["N", 0.0, 0.0, 0.5322], ["N", 0.1667, 0.3333, 0.5322], ["N", 0.3333, 0.6667, 0.5322], ["N", 0.3333, 0.1667, 0.5322], ["N", 0.5, 0.5, 0.5322], ["N", 0.6667, 0.8333, 0.5322], ["N", 0.5, 0.0, 0.5322], ["N", 0.6667, 0.3333, 0.5322], ["N", 0.8333, 0.6667, 0.5322], ["N", 0.8333, 0.1667, 0.5322], ["Ga", 0.0, 0.5, 0.4903], ["Ga", 0.1667, 0.8333, 0.4903], ["Ga", 0.0, 0.0, 0.4903], ["Ga", 0.1667, 0.3333, 0.4903], ["Ga", 0.3333, 0.6667, 0.4903], ["Ga", 0.3333, 0.1667, 0.4903], ["Ga", 0.5, 0.5, 0.4903], ["Ga", 0.6667, 0.8333, 0.4903], ["Ga", 0.5, 0.0, 0.4903], ["Ga", 0.6667, 0.3333, 0.4903], ["Ga", 0.8333, 0.6667, 0.4903], ["Ga", 0.8333, 0.1667, 0.4903], ["N", 0.1667, 0.6667, 0.4765], ["N", 0.3333, 1.0, 0.4765], ["N", 0.1667, 0.1667, 0.4765], ["N", 0.3333, 0.5, 0.4765], ["N", 0.5, 0.8333, 0.4765], ["N", 0.5, 0.3333, 0.4765], ["N", 0.6667, 0.6667, 0.4765], ["N", 0.8333, 1.0, 0.4765], ["N", 0.6667, 0.1667, 0.4765], ["N", 0.8333, 0.5, 0.4765], ["N", 0.0, 0.8333, 0.4765], ["N", 1.0, 0.3333, 0.4765], ["Ga", 0.1667, 0.6667, 0.4346], ["Ga", 0.3333, 1.0, 0.4346], ["Ga", 0.1667, 0.1667, 0.4346], ["Ga", 0.3333, 0.5, 0.4346], ["Ga", 0.5, 0.8333, 0.4346], ["Ga", 0.5, 0.3333, 0.4346], ["Ga", 0.6667, 0.6667, 0.4346], ["Ga", 0.8333, 1.0, 0.4346], ["Ga", 0.6667, 0.1667, 0.4346], ["Ga", 0.8333, 0.5, 0.4346], ["Ga", 0.0, 0.8333, 0.4346], ["Ga", 1.0, 0.3333, 0.4346], ["N", 0.0, 0.5, 0.4209], ["N", 0.1667, 0.8333, 0.4209], ["N", 0.0, 0.0, 0.4209], ["N", 0.1667, 0.3333, 0.4209], ["N", 0.3333, 0.6667, 0.4209], ["N", 0.3333, 0.1667, 0.4209], ["N", 0.5, 0.5, 0.4209], ["N", 0.6667, 0.8333, 0.4209], ["N", 0.5, 0.0, 0.4209], ["N", 0.6667, 0.3333, 0.4209], ["N", 0.8333, 0.6667, 0.4209], ["N", 0.8333, 0.1667, 0.4209], ["Ga", 0.0, 0.5, 0.3789], ["Ga", 0.1667, 0.8333, 0.3789], ["Ga", 0.0, 0.0, 0.3789], ["Ga", 0.1667, 0.3333, 0.3789], ["Ga", 0.3333, 0.6667, 0.3789], ["Ga", 0.3333, 0.1667, 0.3789], ["Ga", 0.5, 0.5, 0.3789], ["Ga", 0.6667, 0.8333, 0.3789], ["Ga", 0.5, 0.0, 0.3789], ["Ga", 0.6667, 0.3333, 0.3789], ["Ga", 0.8333, 0.6667, 0.3789], ["Ga", 0.8333, 0.1667, 0.3789], ["N", 0.1667, 0.6667, 0.3652], ["N", 0.3333, 1.0, 0.3652], ["N", 0.1667, 0.1667, 0.3652], ["N", 0.3333, 0.5, 0.3652], ["N", 0.5, 0.8333, 0.3652], ["N", 0.5, 0.3333, 0.3652], ["N", 0.6667, 0.6667, 0.3652], ["N", 0.8333, 1.0, 0.3652], ["N", 0.6667, 0.1667, 0.3652], ["N", 0.8333, 0.5, 0.3652], ["N", 0.0, 0.8333, 0.3652], ["N", 1.0, 0.3333, 0.3652], ["H", 0.3333, 1.0, 0.3433], ["H", 0.1667, 0.1667, 0.3433], ["H", 0.3333, 0.5, 0.3433], ["H", 0.5, 0.8333, 0.3433], ["H", 0.6667, 0.6667, 0.3433], ["H", 0.6667, 0.1667, 0.3433], ["H", 0.8333, 0.5, 0.3433], ["H", 0.0, 0.8333, 0.3433], ["H", 1.0, 0.3333, 0.3433], ["Ga", 0.001, 0.5002, 0.0004], ["Ga", 0.1645, 0.8283, 0.0], ["Ga", 0.002, 0.0021, 0.9998], ["Ga", 0.1633, 0.3324, 0.9992], ["Ga", 0.3334, 0.6656, 0.0028], ["Ga", 0.3327, 0.1623, 0.0009], ["Ga", 0.5022, 0.5022, 0.001], ["Ga", 0.6664, 0.8334, 0.0006], ["Ga", 0.4952, 0.9948, 0.002], ["Ga", 0.6674, 0.3375, 0.9999], ["Ga", 0.832, 0.6647, 0.0003], ["Ga", 0.8357, 0.1668, 1.0], ["N", 0.1656, 0.6649, 0.0146], ["N", 0.3292, 0.995, 0.0145], ["N", 0.1684, 0.1682, 0.0136], ["N", 0.3321, 0.4973, 0.014], ["N", 0.5002, 0.8321, 0.0151], ["N", 0.4994, 0.3324, 0.0137], ["N", 0.6677, 0.668, 0.0146], ["N", 0.8341, 0.001, 0.0139], ["N", 0.6662, 0.1669, 0.0124], ["N", 0.8344, 0.4991, 0.014], ["N", 0.0, 0.8331, 0.0128], ["N", 0.9979, 0.3328, 0.0139], ["Ga", 0.1663, 0.6666, 0.0562], ["Ga", 0.3324, 0.9992, 0.0561], ["Ga", 0.1668, 0.1671, 0.0555], ["Ga", 0.333, 0.4989, 0.0558], ["Ga", 0.5006, 0.8332, 0.0565], ["Ga", 0.5, 0.3332, 0.0557], ["Ga", 0.667, 0.667, 0.056], ["Ga", 0.8336, 0.0002, 0.0557], ["Ga", 0.6673, 0.1672, 0.0553], ["Ga", 0.8336, 0.4999, 0.0558], ["Ga", 0.0, 0.8335, 0.0553], ["Ga", 0.0, 0.3333, 0.0557], ["N", 0.0, 0.5, 0.0694], ["N", 0.1667, 0.8333, 0.0694], ["N", 0.0, 0.0, 0.0694], ["N", 0.1667, 0.3333, 0.0694], ["N", 0.3333, 0.6667, 0.0694], ["N", 0.3333, 0.1667, 0.0694], ["N", 0.5, 0.5, 0.0694], ["N", 0.6667, 0.8333, 0.0694], ["N", 0.5, 0.0, 0.0694], ["N", 0.6667, 0.3333, 0.0694], ["N", 0.8333, 0.6667, 0.0694], ["N", 0.8333, 0.1667, 0.0694], ["Ga", 0.0, 0.5, 0.1114], ["Ga", 0.1667, 0.8333, 0.1114], ["Ga", 0.0, 0.0, 0.1114], ["Ga", 0.1667, 0.3333, 0.1114], ["Ga", 0.3333, 0.6667, 0.1114], ["Ga", 0.3333, 0.1667, 0.1114], ["Ga", 0.5, 0.5, 0.1114], ["Ga", 0.6667, 0.8333, 0.1114], ["Ga", 0.5, 0.0, 0.1114], ["Ga", 0.6667, 0.3333, 0.1114], ["Ga", 0.8333, 0.6667, 0.1114], ["Ga", 0.8333, 0.1667, 0.1114], ["N", 0.1667, 0.6667, 0.1251], ["N", 0.3333, 1.0, 0.1251], ["N", 0.1667, 0.1667, 0.1251], ["N", 0.3333, 0.5, 0.1251], ["N", 0.5, 0.8333, 0.1251], ["N", 0.5, 0.3333, 0.1251], ["N", 0.6667, 0.6667, 0.1251], ["N", 0.8333, 1.0, 0.1251], ["N", 0.6667, 0.1667, 0.1251], ["N", 0.8333, 0.5, 0.1251], ["N", 0.0, 0.8333, 0.1251], ["N", 1.0, 0.3333, 0.1251], ["Ga", 0.1667, 0.6667, 0.1671], ["Ga", 0.3333, 1.0, 0.1671], ["Ga", 0.1667, 0.1667, 0.1671], ["Ga", 0.3333, 0.5, 0.1671], ["Ga", 0.5, 0.8333, 0.1671], ["Ga", 0.5, 0.3333, 0.1671], ["Ga", 0.6667, 0.6667, 0.1671], ["Ga", 0.8333, 1.0, 0.1671], ["Ga", 0.6667, 0.1667, 0.1671], ["Ga", 0.8333, 0.5, 0.1671], ["Ga", 0.0, 0.8333, 0.1671], ["Ga", 1.0, 0.3333, 0.1671], ["N", 0.0, 0.5, 0.1808], ["N", 0.1667, 0.8333, 0.1808], ["N", 0.0, 0.0, 0.1808], ["N", 0.1667, 0.3333, 0.1808], ["N", 0.3333, 0.6667, 0.1808], ["N", 0.3333, 0.1667, 0.1808], ["N", 0.5, 0.5, 0.1808], ["N", 0.6667, 0.8333, 0.1808], ["N", 0.5, 0.0, 0.1808], ["N", 0.6667, 0.3333, 0.1808], ["N", 0.8333, 0.6667, 0.1808], ["N", 0.8333, 0.1667, 0.1808], ["Ga", 0.0, 0.5, 0.2228], ["Ga", 0.1667, 0.8333, 0.2228], ["Ga", 0.0, 0.0, 0.2228], ["Ga", 0.1667, 0.3333, 0.2228], ["Ga", 0.3333, 0.6667, 0.2228], ["Ga", 0.3333, 0.1667, 0.2228], ["Ga", 0.5, 0.5, 0.2228], ["Ga", 0.6667, 0.8333, 0.2228], ["Ga", 0.5, 0.0, 0.2228], ["Ga", 0.6667, 0.3333, 0.2228], ["Ga", 0.8333, 0.6667, 0.2228], ["Ga", 0.8333, 0.1667, 0.2228], ["N", 0.1667, 0.6667, 0.2365], ["N", 0.3333, 1.0, 0.2365], ["N", 0.1667, 0.1667, 0.2365], ["N", 0.3333, 0.5, 0.2365], ["N", 0.5, 0.8333, 0.2365], ["N", 0.5, 0.3333, 0.2365], ["N", 0.6667, 0.6667, 0.2365], ["N", 0.8333, 1.0, 0.2365], ["N", 0.6667, 0.1667, 0.2365], ["N", 0.8333, 0.5, 0.2365], ["N", 0.0, 0.8333, 0.2365], ["N", 1.0, 0.3333, 0.2365], ["H", 0.3333, 1.0, 0.2584], ["H", 0.1667, 0.1667, 0.2584], ["H", 0.3333, 0.5, 0.2584], ["H", 0.5, 0.8333, 0.2584], ["H", 0.6667, 0.6667, 0.2584], ["H", 0.6667, 0.1667, 0.2584], ["H", 0.8333, 0.5, 0.2584], ["H", 0.0, 0.8333, 0.2584], ["H", 1.0, 0.3333, 0.2584], ["Mg", 0.0543, 0.5969, 0.7223], ["Ga", 0.6693, 0.2513, 0.8904], ["O", 0.1676, 0.5121, 0.9167], ["O", 0.4883, 0.2727, 0.8325], ["Ga", 0.4541, 0.9478, 0.8832], ["Mg", 0.997, 0.3229, 0.6662], ["O", 0.8106, 0.9998, 0.7498], ["O", 0.7106, 0.9685, 0.6871], ["O", 0.2622, 0.0275, 0.6886], ["Ga", 0.5806, 0.1712, 0.8258], ["O", 0.8225, 0.9239, 0.9086], ["Mg", 0.5103, 0.4885, 0.7719], ["O", 0.3242, 0.7487, 0.8043], ["O", 0.9852, 0.2363, 0.7896], ["O", 0.6592, 0.329, 0.6428], ["O", 0.1611, 0.4691, 0.6899], ["Ga", 0.9981, 0.3546, 0.9354], ["Ga", 0.9949, 0.3269, 0.7541], ["Mg", 0.7744, 0.1086, 0.7806], ["O", 0.5012, 0.5011, 0.6423], ["O", 0.0054, 0.1483, 0.6836], ["O", 0.1651, 0.3352, 0.6396], ["O", 0.0109, 0.9484, 0.8675], ["Ga", 0.9678, 0.9927, 0.8288], ["Ga", 0.4054, 0.334, 0.8867], ["O", 0.8297, 0.1581, 0.6395], ["Ga", 0.9252, 0.4907, 0.872], ["Mg", 0.3319, 0.5018, 0.9399], ["Mg", 0.3429, 0.7927, 0.7212], ["O", 0.3281, 0.3456, 0.9204], ["Mg", 0.1419, 0.3713, 0.8835], ["O", 0.6905, 0.8417, 0.6401], ["O", 0.8343, 0.1661, 0.9581], ["Mg", 0.4375, 0.2083, 0.7799], ["Mg", 0.1812, 0.6307, 0.6624], ["Mg", 0.6488, 0.9758, 0.725], ["Mg", 0.4792, 0.3247, 0.9426], ["O", 0.3358, 0.1451, 0.9613], ["N", 0.8012, 0.2769, 0.7494], ["Mg", 0.529, 0.8432, 0.6639], ["Mg", 0.9297, 0.2785, 0.8273], ["Ga", 0.6771, 0.1728, 0.6576], ["Ga", 0.8481, 0.012, 0.6601], ["Mg", 0.1424, 0.648, 0.7815], ["Ga", 0.098, 0.8481, 0.6826], ["O", 0.4367, 0.052, 0.8021], ["O", 0.1293, 0.8272, 0.8021], ["O", 0.1763, 0.8543, 0.6431], ["O", 0.7106, 0.7817, 0.8557], ["Ga", 0.7422, 0.3413, 0.7161], ["O", 0.003, 0.0263, 0.9607], ["O", 0.5079, 0.8338, 0.8656], ["Ga", 0.7974, 0.5049, 0.9349], ["Ga", 0.4904, 0.782, 0.7877], ["O", 0.1812, 0.7748, 0.7479], ["O", 0.3489, 0.672, 0.641], ["O", 0.3486, 0.8389, 0.918], ["Ga", 0.3022, 0.8919, 0.8199], ["Mg", 0.1362, 0.1865, 0.7756], ["O", 0.4998, 0.6731, 0.919], ["O", 0.6104, 0.3763, 0.7712], ["N", 0.8731, 0.8317, 0.8053], ["Ga", 0.4926, 0.8192, 0.9414], ["O", 0.1037, 0.2525, 0.7377], ["N", 0.8549, 0.3961, 0.9113], ["O", 0.6434, 0.9376, 0.8056], ["O", 0.3093, 0.3271, 0.6853], ["O", 0.9454, 0.6608, 0.8581], ["Ga", 0.802, 0.6671, 0.7139], ["Ga", 0.1836, 0.6592, 0.9413], ["O", 0.0093, 0.0187, 0.6408], ["O", 0.8087, 0.2884, 0.6836], ["O", 0.4284, 0.7051, 0.6947], ["O", 0.4826, 0.9889, 0.7163], ["Ga", 0.7782, 0.3895, 0.779], ["O", 0.3157, 0.088, 0.7505], ["O", 0.7274, 0.6994, 0.7479], ["Ga", 0.6231, 0.4461, 0.8467], ["N", 0.5074, 0.0126, 0.6456], ["O", 0.0222, 0.2139, 0.9097], ["O", 0.8308, 0.645, 0.6425], ["O", 0.6613, 0.3369, 0.9592], ["O", 0.0137, 0.5124, 0.9603], ["Mg", 0.3348, 0.502, 0.661], ["N", 0.856, 0.5354, 0.7078], ["Ga", 0.2042, 0.0355, 0.8745], ["O", 0.6395, 0.6329, 0.6951], ["O", 0.7359, 0.3779, 0.8594], ["Mg", 0.852, 0.76, 0.8813], ["Ga", 0.9299, 0.6858, 0.8165], ["Mg", 0.4891, 0.3431, 0.6678], ["Ga", 0.8362, 0.993, 0.9451], ["Ga", 0.9295, 0.0646, 0.8838], ["N", 0.2431, 0.228, 0.8651], ["O", 0.5515, 0.2698, 0.7023], ["O", 0.7506, 0.2485, 0.8077], ["O", 0.3061, 0.9486, 0.8595], ["O", 0.5076, 0.5059, 0.9613], ["O", 0.0285, 0.415, 0.8576], ["O", 0.3367, 0.6691, 0.9626], ["O", 0.1169, 0.5116, 0.7516], ["Mg", 0.6776, 0.6687, 0.6549], ["Ga", 0.1645, 0.9168, 0.7629], ["O", 0.0052, 0.4941, 0.6429], ["O", 0.7218, 0.5666, 0.819], ["O", 0.4037, 0.4948, 0.7376], ["Mg", 0.1648, 0.1715, 0.9368], ["O", 0.3284, 0.1747, 0.6411], ["Mg", 0.6549, 0.1581, 0.9474], ["Ga", 0.8473, 0.8653, 0.7661], ["Mg", 0.5403, 0.6837, 0.8783], ["O", 0.5902, 0.0794, 0.9102], ["O", 0.1761, 0.813, 0.9598], ["O", 0.5297, 0.2889, 0.9034], ["O", 0.9374, 0.5488, 0.7938], ["Ga", 0.344, 0.018, 0.6537], ["Ga", 0.4096, 0.102, 0.7166], ["Ga", 0.1652, 0.1869, 0.6604], ["O", 0.1498, 0.3399, 0.9601], ["O", 0.5072, 0.7945, 0.748], ["Ga", 0.2422, 0.3965, 0.7156], ["O", 0.5273, 0.6416, 0.7982], ["O", 0.8063, 0.6403, 0.9616], ["O", 0.1394, 0.0914, 0.8121], ["O", 0.1683, 0.7358, 0.6933], ["Ga", 0.2985, 0.248, 0.8266], ["O", 0.339, 0.317, 0.79], ["O", 0.9499, 0.8478, 0.6999], ["Ga", 0.6883, 0.7159, 0.8184], ["Ga", 0.6556, 0.6686, 0.9408], ["Mg", 0.9795, 0.05, 0.7203], ["O", 0.0376, 0.9754, 0.7553], ["Ga", 0.3109, 0.9762, 0.9403], ["O", 0.7362, 0.6111, 0.9112], ["Ga", 0.5283, 0.6648, 0.7212], ["Mg", 0.8406, 0.4897, 0.6622], ["N", 0.666, 0.8384, 0.9597], ["O", 0.4861, 0.9848, 0.962], ["Ga", 0.6741, 0.9555, 0.8457], ["N", 0.8737, 0.0839, 0.8469], ["O", 0.2203, 0.0299, 0.9136], ["O", 0.6087, 0.0963, 0.858], ["O", 0.5104, 0.4982, 0.8661]]}, "structure_after_r2scan": {"lattice_angstrom": [[9.567, 5.524, 0.0], [-9.567, 5.524, 0.0], [0.0, 0.0, 46.634]], "sites_fractional": [["Ga", 0.0026, 0.4997, 0.6036], ["Ga", 0.1635, 0.8331, 0.6024], ["Ga", 0.0012, 0.9994, 0.601], ["Ga", 0.1649, 0.3312, 0.5994], ["Ga", 0.3362, 0.6678, 0.6017], ["Ga", 0.3331, 0.169, 0.5997], ["Ga", 0.5002, 0.4988, 0.6019], ["Ga", 0.6712, 0.8358, 0.6005], ["Ga", 0.5026, 0.0027, 0.6032], ["Ga", 0.6661, 0.3327, 0.6031], ["Ga", 0.8354, 0.6629, 0.6034], ["Ga", 0.8348, 0.1677, 0.5993], ["N", 0.1678, 0.6683, 0.589], ["N", 0.3332, 0.9993, 0.5885], ["N", 0.1663, 0.165, 0.5866], ["N", 0.3345, 0.4999, 0.5876], ["N", 0.5031, 0.8363, 0.5883], ["N", 0.5016, 0.3341, 0.5878], ["N", 0.6684, 0.6659, 0.5885], ["N", 0.8362, 0.0011, 0.5869], ["N", 0.6664, 0.1674, 0.5879], ["N", 0.835, 0.4973, 0.5887], ["N", 0.9983, 0.8311, 0.5883], ["N", 0.0006, 0.3355, 0.5872], ["Ga", 0.1663, 0.6666, 0.5467], ["Ga", 0.3334, 0.9994, 0.5464], ["Ga", 0.1664, 0.1663, 0.5453], ["Ga", 0.3341, 0.5004, 0.546], ["Ga", 0.5004, 0.8342, 0.5464], ["Ga", 0.501, 0.334, 0.546], ["Ga", 0.6673, 0.6663, 0.5465], ["Ga", 0.8338, 0.0, 0.5455], ["Ga", 0.6659, 0.1669, 0.5462], ["Ga", 0.8337, 0.4995, 0.5468], ["Ga", 0.9995, 0.8325, 0.5464], ["Ga", 0.0, 0.3345, 0.5457], ["N", 0.0, 0.5, 0.5322], ["N", 0.1667, 0.8333, 0.5322], ["N", 0.0, 0.0, 0.5322], ["N", 0.1667, 0.3333, 0.5322], ["N", 0.3333, 0.6667, 0.5322], ["N", 0.3333, 0.1667, 0.5322], ["N", 0.5, 0.5, 0.5322], ["N", 0.6667, 0.8333, 0.5322], ["N", 0.5, 0.0, 0.5322], ["N", 0.6667, 0.3333, 0.5322], ["N", 0.8333, 0.6667, 0.5322], ["N", 0.8333, 0.1667, 0.5322], ["Ga", 0.0, 0.5, 0.4903], ["Ga", 0.1667, 0.8333, 0.4903], ["Ga", 0.0, 0.0, 0.4903], ["Ga", 0.1667, 0.3333, 0.4903], ["Ga", 0.3333, 0.6667, 0.4903], ["Ga", 0.3333, 0.1667, 0.4903], ["Ga", 0.5, 0.5, 0.4903], ["Ga", 0.6667, 0.8333, 0.4903], ["Ga", 0.5, 0.0, 0.4903], ["Ga", 0.6667, 0.3333, 0.4903], ["Ga", 0.8333, 0.6667, 0.4903], ["Ga", 0.8333, 0.1667, 0.4903], ["N", 0.1667, 0.6667, 0.4765], ["N", 0.3333, 1.0, 0.4765], ["N", 0.1667, 0.1667, 0.4765], ["N", 0.3333, 0.5, 0.4765], ["N", 0.5, 0.8333, 0.4765], ["N", 0.5, 0.3333, 0.4765], ["N", 0.6667, 0.6667, 0.4765], ["N", 0.8333, 1.0, 0.4765], ["N", 0.6667, 0.1667, 0.4765], ["N", 0.8333, 0.5, 0.4765], ["N", 0.0, 0.8333, 0.4765], ["N", 1.0, 0.3333, 0.4765], ["Ga", 0.1667, 0.6667, 0.4346], ["Ga", 0.3333, 1.0, 0.4346], ["Ga", 0.1667, 0.1667, 0.4346], ["Ga", 0.3333, 0.5, 0.4346], ["Ga", 0.5, 0.8333, 0.4346], ["Ga", 0.5, 0.3333, 0.4346], ["Ga", 0.6667, 0.6667, 0.4346], ["Ga", 0.8333, 1.0, 0.4346], ["Ga", 0.6667, 0.1667, 0.4346], ["Ga", 0.8333, 0.5, 0.4346], ["Ga", 0.0, 0.8333, 0.4346], ["Ga", 1.0, 0.3333, 0.4346], ["N", 0.0, 0.5, 0.4209], ["N", 0.1667, 0.8333, 0.4209], ["N", 0.0, 0.0, 0.4209], ["N", 0.1667, 0.3333, 0.4209], ["N", 0.3333, 0.6667, 0.4209], ["N", 0.3333, 0.1667, 0.4209], ["N", 0.5, 0.5, 0.4209], ["N", 0.6667, 0.8333, 0.4209], ["N", 0.5, 0.0, 0.4209], ["N", 0.6667, 0.3333, 0.4209], ["N", 0.8333, 0.6667, 0.4209], ["N", 0.8333, 0.1667, 0.4209], ["Ga", 0.0, 0.5, 0.3789], ["Ga", 0.1667, 0.8333, 0.3789], ["Ga", 0.0, 0.0, 0.3789], ["Ga", 0.1667, 0.3333, 0.3789], ["Ga", 0.3333, 0.6667, 0.3789], ["Ga", 0.3333, 0.1667, 0.3789], ["Ga", 0.5, 0.5, 0.3789], ["Ga", 0.6667, 0.8333, 0.3789], ["Ga", 0.5, 0.0, 0.3789], ["Ga", 0.6667, 0.3333, 0.3789], ["Ga", 0.8333, 0.6667, 0.3789], ["Ga", 0.8333, 0.1667, 0.3789], ["N", 0.1667, 0.6667, 0.3652], ["N", 0.3333, 1.0, 0.3652], ["N", 0.1667, 0.1667, 0.3652], ["N", 0.3333, 0.5, 0.3652], ["N", 0.5, 0.8333, 0.3652], ["N", 0.5, 0.3333, 0.3652], ["N", 0.6667, 0.6667, 0.3652], ["N", 0.8333, 1.0, 0.3652], ["N", 0.6667, 0.1667, 0.3652], ["N", 0.8333, 0.5, 0.3652], ["N", 0.0, 0.8333, 0.3652], ["N", 1.0, 0.3333, 0.3652], ["H", 0.3333, 1.0, 0.3433], ["H", 0.1667, 0.1667, 0.3433], ["H", 0.3333, 0.5, 0.3433], ["H", 0.5, 0.8333, 0.3433], ["H", 0.6667, 0.6667, 0.3433], ["H", 0.6667, 0.1667, 0.3433], ["H", 0.8333, 0.5, 0.3433], ["H", 0.0, 0.8333, 0.3433], ["H", 1.0, 0.3333, 0.3433], ["Ga", 0.0008, 0.5012, 1.0], ["Ga", 0.1641, 0.8294, 0.9997], ["Ga", 0.0015, 0.0033, 0.9993], ["Ga", 0.1627, 0.3336, 0.9988], ["Ga", 0.3328, 0.6667, 0.0025], ["Ga", 0.3324, 0.1628, 0.0006], ["Ga", 0.5019, 0.5034, 0.0007], ["Ga", 0.6662, 0.8341, 0.0003], ["Ga", 0.4952, 0.9956, 0.0016], ["Ga", 0.6669, 0.3387, 0.9994], ["Ga", 0.8317, 0.6652, 1.0], ["Ga", 0.8351, 0.168, 0.9995], ["N", 0.1653, 0.6659, 0.0144], ["N", 0.3293, 0.9958, 0.0144], ["N", 0.1682, 0.1691, 0.0133], ["N", 0.3319, 0.4985, 0.0137], ["N", 0.4999, 0.8328, 0.0149], ["N", 0.4991, 0.3335, 0.0135], ["N", 0.6676, 0.6688, 0.0145], ["N", 0.834, 0.0023, 0.0137], ["N", 0.6658, 0.1681, 0.0123], ["N", 0.8342, 0.4998, 0.0138], ["N", 0.9997, 0.8343, 0.0126], ["N", 0.9976, 0.3337, 0.0137], ["Ga", 0.1661, 0.6667, 0.056], ["Ga", 0.3324, 0.9992, 0.056], ["Ga", 0.1668, 0.1673, 0.0552], ["Ga", 0.3329, 0.499, 0.0556], ["Ga", 0.5005, 0.8333, 0.0563], ["Ga", 0.5, 0.3334, 0.0555], ["Ga", 0.6669, 0.6672, 0.0558], ["Ga", 0.8336, 0.0004, 0.0555], ["Ga", 0.6672, 0.1674, 0.0551], ["Ga", 0.8335, 0.5, 0.0556], ["Ga", 0.9999, 0.8337, 0.0551], ["Ga", 0.9998, 0.3334, 0.0555], ["N", 0.0, 0.5, 0.0694], ["N", 0.1667, 0.8333, 0.0694], ["N", 0.0, 0.0, 0.0694], ["N", 0.1667, 0.3333, 0.0694], ["N", 0.3333, 0.6667, 0.0694], ["N", 0.3333, 0.1667, 0.0694], ["N", 0.5, 0.5, 0.0694], ["N", 0.6667, 0.8333, 0.0694], ["N", 0.5, 0.0, 0.0694], ["N", 0.6667, 0.3333, 0.0694], ["N", 0.8333, 0.6667, 0.0694], ["N", 0.8333, 0.1667, 0.0694], ["Ga", 0.0, 0.5, 0.1114], ["Ga", 0.1667, 0.8333, 0.1114], ["Ga", 0.0, 0.0, 0.1114], ["Ga", 0.1667, 0.3333, 0.1114], ["Ga", 0.3333, 0.6667, 0.1114], ["Ga", 0.3333, 0.1667, 0.1114], ["Ga", 0.5, 0.5, 0.1114], ["Ga", 0.6667, 0.8333, 0.1114], ["Ga", 0.5, 0.0, 0.1114], ["Ga", 0.6667, 0.3333, 0.1114], ["Ga", 0.8333, 0.6667, 0.1114], ["Ga", 0.8333, 0.1667, 0.1114], ["N", 0.1667, 0.6667, 0.1251], ["N", 0.3333, 1.0, 0.1251], ["N", 0.1667, 0.1667, 0.1251], ["N", 0.3333, 0.5, 0.1251], ["N", 0.5, 0.8333, 0.1251], ["N", 0.5, 0.3333, 0.1251], ["N", 0.6667, 0.6667, 0.1251], ["N", 0.8333, 1.0, 0.1251], ["N", 0.6667, 0.1667, 0.1251], ["N", 0.8333, 0.5, 0.1251], ["N", 0.0, 0.8333, 0.1251], ["N", 1.0, 0.3333, 0.1251], ["Ga", 0.1667, 0.6667, 0.1671], ["Ga", 0.3333, 1.0, 0.1671], ["Ga", 0.1667, 0.1667, 0.1671], ["Ga", 0.3333, 0.5, 0.1671], ["Ga", 0.5, 0.8333, 0.1671], ["Ga", 0.5, 0.3333, 0.1671], ["Ga", 0.6667, 0.6667, 0.1671], ["Ga", 0.8333, 1.0, 0.1671], ["Ga", 0.6667, 0.1667, 0.1671], ["Ga", 0.8333, 0.5, 0.1671], ["Ga", 0.0, 0.8333, 0.1671], ["Ga", 1.0, 0.3333, 0.1671], ["N", 0.0, 0.5, 0.1808], ["N", 0.1667, 0.8333, 0.1808], ["N", 0.0, 0.0, 0.1808], ["N", 0.1667, 0.3333, 0.1808], ["N", 0.3333, 0.6667, 0.1808], ["N", 0.3333, 0.1667, 0.1808], ["N", 0.5, 0.5, 0.1808], ["N", 0.6667, 0.8333, 0.1808], ["N", 0.5, 0.0, 0.1808], ["N", 0.6667, 0.3333, 0.1808], ["N", 0.8333, 0.6667, 0.1808], ["N", 0.8333, 0.1667, 0.1808], ["Ga", 0.0, 0.5, 0.2228], ["Ga", 0.1667, 0.8333, 0.2228], ["Ga", 0.0, 0.0, 0.2228], ["Ga", 0.1667, 0.3333, 0.2228], ["Ga", 0.3333, 0.6667, 0.2228], ["Ga", 0.3333, 0.1667, 0.2228], ["Ga", 0.5, 0.5, 0.2228], ["Ga", 0.6667, 0.8333, 0.2228], ["Ga", 0.5, 0.0, 0.2228], ["Ga", 0.6667, 0.3333, 0.2228], ["Ga", 0.8333, 0.6667, 0.2228], ["Ga", 0.8333, 0.1667, 0.2228], ["N", 0.1667, 0.6667, 0.2365], ["N", 0.3333, 1.0, 0.2365], ["N", 0.1667, 0.1667, 0.2365], ["N", 0.3333, 0.5, 0.2365], ["N", 0.5, 0.8333, 0.2365], ["N", 0.5, 0.3333, 0.2365], ["N", 0.6667, 0.6667, 0.2365], ["N", 0.8333, 1.0, 0.2365], ["N", 0.6667, 0.1667, 0.2365], ["N", 0.8333, 0.5, 0.2365], ["N", 0.0, 0.8333, 0.2365], ["N", 1.0, 0.3333, 0.2365], ["H", 0.3333, 1.0, 0.2584], ["H", 0.1667, 0.1667, 0.2584], ["H", 0.3333, 0.5, 0.2584], ["H", 0.5, 0.8333, 0.2584], ["H", 0.6667, 0.6667, 0.2584], ["H", 0.6667, 0.1667, 0.2584], ["H", 0.8333, 0.5, 0.2584], ["H", 0.0, 0.8333, 0.2584], ["H", 1.0, 0.3333, 0.2584], ["Mg", 0.03, 0.6151, 0.7251], ["Ga", 0.6667, 0.2562, 0.8897], ["O", 0.1674, 0.5171, 0.916], ["O", 0.4846, 0.2801, 0.8312], ["Ga", 0.451, 0.9541, 0.8828], ["Mg", 0.9953, 0.3233, 0.6658], ["O", 0.7969, 0.0011, 0.748], ["O", 0.6944, 0.0006, 0.6835], ["O", 0.2523, 0.0243, 0.6883], ["Ga", 0.575, 0.1764, 0.8249], ["O", 0.8203, 0.9322, 0.9081], ["Mg", 0.5161, 0.5044, 0.7708], ["O", 0.3174, 0.7566, 0.8042], ["O", 0.9808, 0.2458, 0.7884], ["O", 0.6559, 0.3237, 0.6429], ["O", 0.1709, 0.4629, 0.6875], ["Ga", 0.9971, 0.36, 0.9345], ["Ga", 0.9927, 0.3398, 0.7529], ["Mg", 0.7695, 0.1179, 0.779], ["O", 0.501, 0.4975, 0.6421], ["O", 0.997, 0.1438, 0.6832], ["O", 0.1592, 0.3229, 0.6385], ["O", 0.0083, 0.9567, 0.8669], ["Ga", 0.9647, 0.0009, 0.8283], ["Ga", 0.4025, 0.34, 0.8865], ["O", 0.8319, 0.1616, 0.639], ["Ga", 0.9213, 0.4983, 0.8712], ["Mg", 0.3301, 0.5047, 0.9396], ["Mg", 0.3253, 0.804, 0.7228], ["O", 0.3275, 0.3479, 0.9207], ["Mg", 0.1379, 0.3803, 0.8822], ["O", 0.689, 0.8433, 0.6407], ["O", 0.8318, 0.1677, 0.9578], ["Mg", 0.4326, 0.2199, 0.7799], ["Mg", 0.189, 0.6285, 0.6661], ["Mg", 0.6334, 0.9801, 0.7239], ["Mg", 0.4769, 0.3259, 0.9422], ["O", 0.3359, 0.1458, 0.961], ["N", 0.7985, 0.2872, 0.7485], ["Mg", 0.5188, 0.8406, 0.6624], ["Mg", 0.9236, 0.284, 0.8264], ["Ga", 0.6765, 0.1564, 0.661], ["Ga", 0.8426, 0.0132, 0.6596], ["Mg", 0.1363, 0.6586, 0.7815], ["Ga", 0.0841, 0.8456, 0.6813], ["O", 0.429, 0.0583, 0.8012], ["O", 0.1231, 0.8371, 0.803], ["O", 0.1706, 0.8553, 0.6427], ["O", 0.7067, 0.7883, 0.8559], ["Ga", 0.7342, 0.3469, 0.7157], ["O", 0.001, 0.0291, 0.9603], ["O", 0.5032, 0.8399, 0.8649], ["Ga", 0.7947, 0.5081, 0.9343], ["Ga", 0.485, 0.7902, 0.7882], ["O", 0.1663, 0.7886, 0.7486], ["O", 0.3484, 0.6644, 0.6408], ["O", 0.3451, 0.8435, 0.9176], ["Ga", 0.2972, 0.9001, 0.8201], ["Mg", 0.134, 0.1988, 0.7752], ["O", 0.497, 0.6774, 0.9188], ["O", 0.6059, 0.383, 0.7699], ["N", 0.866, 0.8394, 0.8054], ["Ga", 0.4915, 0.8228, 0.9414], ["O", 0.0981, 0.2592, 0.7369], ["N", 0.8539, 0.4015, 0.9105], ["O", 0.6388, 0.9478, 0.8051], ["O", 0.3056, 0.3144, 0.6844], ["O", 0.9411, 0.6683, 0.8577], ["Ga", 0.7871, 0.6759, 0.7144], ["Ga", 0.1835, 0.6635, 0.9408], ["O", 0.0042, 0.0135, 0.6405], ["O", 0.8104, 0.2991, 0.6837], ["O", 0.413, 0.7295, 0.6955], ["O", 0.4693, 0.9997, 0.72], ["Ga", 0.7734, 0.397, 0.7784], ["O", 0.3018, 0.104, 0.7508], ["O", 0.7223, 0.6986, 0.7501], ["Ga", 0.6189, 0.4518, 0.8463], ["N", 0.5009, 0.0109, 0.6449], ["O", 0.0212, 0.223, 0.9088], ["O", 0.8273, 0.6442, 0.6425], ["O", 0.6593, 0.3381, 0.9587], ["O", 0.0152, 0.515, 0.9599], ["Mg", 0.3248, 0.483, 0.6581], ["N", 0.8363, 0.5414, 0.707], ["Ga", 0.2007, 0.0434, 0.8742], ["O", 0.6357, 0.6722, 0.6954], ["O", 0.7327, 0.3851, 0.859], ["Mg", 0.8493, 0.7676, 0.8811], ["Ga", 0.9233, 0.6941, 0.8162], ["Mg", 0.4875, 0.3317, 0.6651], ["Ga", 0.8336, 0.9955, 0.9448], ["Ga", 0.927, 0.0722, 0.8832], ["N", 0.2403, 0.2352, 0.8647], ["O", 0.5442, 0.2713, 0.7014], ["O", 0.7451, 0.256, 0.8069], ["O", 0.3033, 0.957, 0.8595], ["O", 0.5064, 0.5086, 0.9609], ["O", 0.0247, 0.4239, 0.8563], ["O", 0.3356, 0.6721, 0.9623], ["O", 0.1079, 0.5263, 0.7501], ["Mg", 0.6745, 0.6681, 0.6554], ["Ga", 0.1558, 0.9317, 0.7648], ["O", 0.0098, 0.4975, 0.6434], ["O", 0.716, 0.5729, 0.8186], ["O", 0.4009, 0.4982, 0.7359], ["Mg", 0.1613, 0.1762, 0.9363], ["O", 0.3244, 0.1697, 0.6402], ["Mg", 0.6531, 0.16, 0.9468], ["Ga", 0.8363, 0.8707, 0.7663], ["Mg", 0.5354, 0.6897, 0.878], ["O", 0.5893, 0.0837, 0.9096], ["O", 0.1742, 0.8155, 0.9595], ["O", 0.527, 0.2927, 0.9027], ["O", 0.9315, 0.5598, 0.7927], ["Ga", 0.3387, 0.0143, 0.6541], ["Ga", 0.3964, 0.1121, 0.7172], ["Ga", 0.1586, 0.1761, 0.6603], ["O", 0.1492, 0.3425, 0.9598], ["O", 0.4954, 0.7993, 0.7485], ["Ga", 0.2422, 0.3891, 0.7141], ["O", 0.5224, 0.6505, 0.7983], ["O", 0.8054, 0.6412, 0.9614], ["O", 0.1361, 0.1009, 0.8112], ["O", 0.1489, 0.7309, 0.6938], ["Ga", 0.295, 0.2567, 0.8262], ["O", 0.3366, 0.3309, 0.7899], ["O", 0.9406, 0.8527, 0.6994], ["Ga", 0.6826, 0.7218, 0.8189], ["Ga", 0.653, 0.6713, 0.9405], ["Mg", 0.9734, 0.055, 0.7208], ["O", 0.0259, 0.9833, 0.7557], ["Ga", 0.3052, 0.9782, 0.9396], ["O", 0.7349, 0.6164, 0.9109], ["Ga", 0.5046, 0.6738, 0.7206], ["Mg", 0.838, 0.4871, 0.6622], ["N", 0.6651, 0.8399, 0.9594], ["O", 0.4878, 0.986, 0.9617], ["Ga", 0.671, 0.9636, 0.8452], ["N", 0.8703, 0.092, 0.8463], ["O", 0.2153, 0.034, 0.9133], ["O", 0.6038, 0.1035, 0.8573], ["O", 0.507, 0.5044, 0.866]]}, "definitions": "The barrier for holes is the channel's valence edge less the insulator's, and that for electrons is the insulator's conduction edge less the channel's. By our own rule, the glass's valence edge passes over one filled level for every 20 anions, which in oxides usually puts it 0.2 to 0.7 eV under the highest, and with nitrogen can put it further. Its conduction edge passes over up to as many empty levels that are spread over fewer than ten atoms.", "run_times": ["r²SCAN and HSE06 on the channel's crystal (4 atoms): 11 s on 16 vCPUs (Intel Xeon).", "melt, quench and vibrations of the glass with PET-MAD, 6 runs (130 atoms): 2,520 to 3,074 s each on 4 vCPUs (AMD EPYC).", "r²SCAN relaxation of the glass in the DFT code, 6 runs (130 atoms): 175 to 736 s each on 16 vCPUs (Intel Xeon).", "levels of the glass in the DFT code, once with HSE06 and twice with dielectric-dependent PBE0, 6 runs (130 atoms): 606 to 897 s each on 16 vCPUs (Intel Xeon).", "melt and quench of the insulator on the channel with PET-MAD, 10 runs (311 atoms): 611 to 3,548 s each on 16 vCPUs (AMD EPYC, Intel Xeon).", "r²SCAN relaxation of the stack in the DFT code, 10 runs (401 atoms): 311 to 645 s each on 16 vCPUs (AMD EPYC, Intel Xeon)."]}